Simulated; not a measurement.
{"formula": "Li2CdGeS4", "space_group": "Pmn2_1", "property": "relaxed structure and ground state", "method": {"name": "RPBE", "program": "dft", "in_general": "The crystal is relaxed with density functional theory in a plane-wave PAW code, using RPBE, a GGA functional, with spin. DFT starts from a learned potential's guess (PET-MAD or PET-OMat) where that lies near the starting structure, and from the starting structure too where the guess goes far. A few collinear magnetic orders are tried wherever a moment survives, and the relaxation keeps the starting symmetry unless such an order lowers it. All this is at 0 K, for perfectly ordered crystals, without zero-point energy, spin–orbit coupling, a Hubbard U or long-range dispersion forces."}, "structure": {"cell": {"a": 7.943, "b": 7.026, "c": 6.548}, "sites": [["Li", "4b", 0.2465, 0.1724, 0], ["Cd", "2a", 0, 0.3527, 0.4983], ["Ge", "2a", 0, 0.6731, 1.0007], ["S", "2a", 0, 0.367, 0.8968], ["S", "2a", 0, 0.6906, 0.3455], ["S", "4b", 0.2284, 0.8308, 0.8816]], "relaxed_in": "RPBE", "starting_structure": "a measured one from the Crystallography Open Database", "before_relaxation": {"space_group": "Pmn2_1", "cell": {"a": 7.737, "b": 6.85, "c": 6.369}, "sites": [["Li", "4b", 0.2454, 0.1689, 0], ["Cd", "2a", 0, 0.3525, 0.4947], ["Ge", "2a", 0, 0.6739, 0.9981], ["S", "2a", 0, 0.3659, 0.8947], ["S", "2a", 0, 0.6928, 0.3441], ["S", "4b", 0.2293, 0.8313, 0.8768]]}}, "values": {"volume_Å3_per_atom": 22.84, "density_g_per_cm3": 2.97, "formation_energy_eV_per_atom": -0.836, "band_gap_eV": 2.27, "least_direct_gap_eV": 2.27, "magnetic_order": "none"}, "measured": ["Measured at an unlisted temperature: a = 7.737 Å, b = 6.850 Å and c = 6.369 Å (Lekse et al., Inorganic Chemistry, 2009; COD 4302973). The relaxed volume is 8.3% larger. In the measured cell, the relaxed fractional coordinates put every atom within 0.03 Å of its measured place."], "notes_on_the_results": {"notes": ["Relaxed Li₂CdGeS₄: space group Pmn2_1, 16 atoms in the primitive cell, 22.84 Å³ per atom, 2.97 g/cm³", "Neighbours: Li has 4 S at 2.45 to 2.53 Å [LiS₄ tetrahedron, angles 107 to 113°]. Cd has 4 S (1 at 2.58, 1 at 2.61 and 2 at 2.63 Å) [CdS₄ tetrahedron]. Ge has 4 S at 2.26 Å [GeS₄ tetrahedron]. S1 has 1 Ge at 2.26 Å, 2 Li at 2.48 Å and 1 Cd at 2.61 Å. S2 has 1 Ge at 2.26 Å, 2 Li at 2.45 Å and 1 Cd at 2.58 Å. S3 has 1 Ge at 2.26 Å, 2 Li at 2.51 and 2.53 Å and 1 Cd at 2.63 Å. The shortest Li–Cd distance is 3.90 Å, Li–Li 3.92 Å, Cd–Ge 3.96 Å and Li–Ge 3.99 Å.", "Formation energy: −0.836 eV per atom, from bcc Li (space group Im-3m), hcp Cd (space group P6_3/mmc), Ge (space group Fd-3m) and orthorhombic S₈ (space group Fddd).", "Magnetism: no moments survive from a start with parallel spins.", "Band gap (RPBE): 2.27 eV, direct, at Γ."]}, "run_times": {"this_calculation": ["RPBE single point, 2 runs (16 atoms): 33 s (120 k-points) and 36 s (36 k-points, spin-polarised) on 4 vCPUs (Intel Xeon).", "RPBE relaxation (16 atoms, 36 k-points, 6 steps): 38 s on 4 vCPUs (Intel Xeon).", "RPBE single point with band energies (16 atoms, 36 k-points, bands at 66 k-points): 12 s on 16 vCPUs (AMD EPYC).", "RPBE single point with band energies (16 atoms, 36 k-points, bands at 4 k-points): 19 s on 4 vCPUs (Intel Xeon).", "Together these used 12 vCPU-minutes."]}}